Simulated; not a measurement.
{"formula": "La6Co13Tl", "space_group": "I4/mcm", "property": "orbital make-up of the electronic states", "method": {"name": "r²SCAN, with Löwdin's projections of the states", "program": "our DFT code", "known_error": "In our tests on 61 crystals, our DFT code and VASP agreed within 0.05 eV on a centre and 1 point on a share nine times in ten, but another choice of orbitals often changes a share by 10 to 60% of itself, and typically moves a centre by 0.1 eV, or by 0.3 for an early metal's d and 0.7 for a metal's p."}, "notes": ["Our DFT code projects the states on free atoms' orbitals, made orthogonal by Löwdin's method, and our own script averages over energy, so counts and shares are approximate.", "A shell's centre is the mean energy of the middle 80% of its filled states, over all its element's atoms, and its marks are the means around their 10% and 90% points. Its count includes its share of the bonds, so a formally empty shell has one too.", "Energies are from the Fermi level, and states are counted down to −12 eV, or −17 for La 5d, Tl 6s and Tl 6p. A shell may have gaps between its marks, so its centre is a mean and needn't be a level. Weight in a distant band can pull a mark far out, and the centre too.", "Densities of states are of both spins, and are converged to about 5%, except beside narrow peaks and in dips. Those at the Fermi level are averaged over about 0.1 eV, so beside a steep edge they take in its tail.", "The rest of the states lies in shells that aren't named, such as most elements' outer s, or in no orbital, as between the atoms. Most metals' empty p shells aren't projected on, so their neighbours' counts and shares take in part of that weight.", "The d shell of La is wide enough to take in part of the neighbours' states, so its weight in the filled states and at the Fermi level can be too high.", "The f shell of La is empty in the free atom, so its count is mixed in from other states, and its weight in the filled states and at the Fermi level depends much on the projection.", "These states are calculated without spin–orbit coupling, which would split Tl 6p.", "The remaining notes are on the crystal's structure and ground state.", "r²SCAN puts the magnetic metals Cr, Fe and Co too low in energy beside many of their compounds, so one that has been made can seem unstable, most of all where that element is among its competing phases.", "r²SCAN can give a metal moments that are too large, or that the real one lacks, and can choose the wrong order."], "structure": {"cell": {"a": 7.926, "c": 24.272}, "sites": [["La", "8f", 0, 0, 0.1033], ["La", "16l", 0.1581, 0.6581, 0.1824], ["Co", "4d", 0, 0.5, 0], ["Co", "16k", 0.0641, 0.2091, 0], ["Co", "16l", 0.112, 0.612, 0.4145], ["Co", "16l", 0.1794, 0.6794, 0.0544], ["Tl", "4a", 0, 0, 0.25]], "relaxed_in": "r²SCAN", "starting_structure": "a calculated one from the Materials Project"}, "values": {"filled_shells": {"La 5d": {"electrons_per_atom": 2.3, "centre_eV": -1.58, "lower_mark_eV": -4.6, "upper_mark_eV": -0.3}, "La 4f": {"electrons_per_atom": 0.2, "centre_eV": -1.15, "lower_mark_eV": -3.5, "upper_mark_eV": -0.2}, "Co 3d": {"electrons_per_atom": 7.7, "centre_eV": -2.64, "lower_mark_eV": -4.6, "upper_mark_eV": -0.8}, "Tl 6s": {"electrons_per_atom": 1.3, "centre_eV": -6.57, "lower_mark_eV": -6.8, "upper_mark_eV": -5.5}, "Tl 6p": {"electrons_per_atom": 2.3, "centre_eV": -1.02, "lower_mark_eV": -2.2, "upper_mark_eV": -0.2}}, "states_at_the_fermi_level_per_eV_per_atom": 0.68, "mean_states_per_eV_per_atom_in_ranges_from_the_fermi_level": {"−1.5 to 0 eV": 1.09, "−0.3 to 0 eV": 1.07, "0 to 0.3 eV": 0.83, "0 to 1.5 eV": 1.18}, "shares_at_the_fermi_level_percent": {"Co 3d": 57, "La 5d": 24, "Tl 6p": 4, "La 4f": 3, "the rest": 12}, "states_at_the_fermi_level_per_eV_per_atom_of_its_element": {"La 5d": 0.55, "La 4f": 0.064, "Co 3d": 0.59, "Tl 6s": 0.011, "Tl 6p": 0.53}}, "ground_state": {"method": "r²SCAN", "program": "our DFT code", "energy_above_hull_meV_per_atom": 15, "magnetic_order": "ferromagnetic"}, "notes_on_the_results": {"notes": ["Within 1.5 eV of the Fermi level the density of states, per eV and atom and averaged over about 0.1 eV, is highest (1.45) at +1.20 eV. Within 1.5 eV of the Fermi level it is lowest (0.67) at +0.05 eV."]}, "run_times": {"this_property": ["Our DFT code, r²SCAN single point with density of states (40 atoms, 5×5×5 k-mesh, 9×9×9 k-mesh for the density of states, spin-polarised): 13 min on 16 vCPUs (Intel Xeon)."]}}